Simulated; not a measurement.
{"formula": "CsHoCoSe3", "space_group": "Cmcm", "property": "altermagnetism and spin splitting", "method": {"name": "r²SCAN+rVV10", "program": "our DFT code", "known_error": "Its classing of a given order agreed with a second analysis for all 137 antiferromagnets in our tests, so it is as sure as the calculated order and structure."}, "notes": ["In the calculated order, spins are opposed in all of the Co–Co pairs at 4.07 Å and in none at 5.50 Å. The real crystal's pattern can be another.", "The class leaves out the moments of the 4f electrons that are held in the core, and so holds only while those have no order of their own.", "The remaining notes are on the crystal's structure and ground state.", "Ho is calculated as trivalent, with its 4f electrons held in the core, so their moment and levels are left out. Its PAW file is pslibrary's, regenerated with an added f projector that was set by agreement with VASP.", "r²SCAN's large moments can open a gap in a chalcogenide or pnictide of Fe, Co or Ni that is really a metal, as FeSe is, though a real gap may also be over twice as wide.", "r²SCAN+rVV10 can choose the wrong magnetic order, or give one to a crystal that really has none."], "structure": {"cell": {"a": 4.074, "b": 15.809, "c": 10.758}, "sites": [["Cs", "4c", 0, 0.2598, 0.25], ["Ho", "4a", 0, 0, 0], ["Co", "4c", 0, 0.5356, 0.25], ["Se", "4c", 0, 0.9468, 0.25], ["Se", "8f", 0, 0.3824, 0.5618]], "relaxed_in": "r²SCAN+rVV10", "starting_structure": "a calculated one from the Materials Project"}, "values": {"is_altermagnet_without_4f_moments": false, "largest_spin_moment_within_a_sphere_without_4f_moments_μB": 2.29}, "ground_state": {"method": "r²SCAN+rVV10", "program": "our DFT code", "energy_above_hull_meV_per_atom": 0, "magnetic_order_without_4f_moments": "antiferromagnetic"}, "notes_on_the_results": {"notes": ["It isn't an altermagnet, since a translation takes one spin's atoms to the other's, which makes the two spins' bands the same at every k-point. None of the orders that were searched is one."]}}